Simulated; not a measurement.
{"formula": "SrIn4", "space_group": "I4/mmm", "property": "surface energy and work function", "of": {"face": "(0 0 1)", "terminations": ["Sr, with In at 1.39 Å beneath it as cut", "In, with 2 In at 1.64 Å beneath it as cut"]}, "method": {"name": "r²SCAN on a slab", "program": "dft", "known_error": "In our r²SCAN tests, work functions were 0.2 eV too low on average and up to 0.7 (37 faces of 16 crystals), and five elements' mean surface energies within 21% of measurement; compounds' are untested."}, "notes": ["The surface stress is rough: in our test on one face of a metal, it went from 0.8 to 1.9 N/m with the mesh and the thickness.", "The cut breaks 33.2 Sr–In (3.74 to 3.90 Å) and 4.2 In–In (2.78 Å) bonds per nm², for the two new faces together.", "The slab's two sides differ, so its energy and stress are their means, and any pair of numbers is in the order of the terminations.", "The slab is bare and stoichiometric. A learned potential (PET-OMat) chose its cut and starting positions, from which r²SCAN relaxed it, with its middle held. A reconstruction may have been missed, and no other thickness was tried."], "caution": "Some of these results are doubtful; see the notes after them.", "structure": {"cell": {"a": 4.905, "c": 12.128}, "sites": [["Sr", "2a", 0, 0, 0], ["In", "4d", 0, 0.5, 0.25], ["In", "4e", 0, 0, 0.3856]], "relaxed_in": "r²SCAN", "starting_structure": "a calculated one from the Materials Project", "slab": {"atoms": 15, "thickness_A": 18.2, "surface_cell": {"a": 4.91, "b": 4.91, "gamma": 90.0}}}, "values": {"mean_surface_energy_J_per_m2": 0.66, "work_function_eV": [2.56, 4.25], "mean_tensile_surface_stress_averaged_over_directions_N_per_m": 0.9, "outer_atoms_move_out_from_slab_middle_A": [{"Sr": -0.58}, {"In": 0.28}]}, "ground_state": {"method": "r²SCAN", "program": "dft", "energy_above_hull_meV_per_atom": 0, "magnetic_order": "none"}, "notes_on_the_results": {"notes": ["Another cut of this face, which the learned potential puts about as low or lower, wasn't calculated to the end or failed a check."]}, "run_times": {"this_property": ["The learned potential PET-OMat, first guess at the structure, which DFT may not use (5 atoms): 11 s on 4 vCPUs (Intel Xeon).", "The learned potential PET-OMat, screening and relaxations of candidate slabs, 3 runs (at most 112 atoms): from 44 s (1 face) to 2.5 min (12 faces) on 16 vCPUs, summing to 4.2 min.", "r²SCAN relaxation in a fixed cell, 5 runs (cell with vacuum): from 22 s (15 atoms, 64 k-points, 6 steps) to 2.7 min (30 atoms, 32 k-points, 8 steps) on 16 vCPUs (AMD EPYC), summing to 6.1 min.", "r²SCAN single point, 7 runs: from 24 s (10 atoms, 900 k-points) to 68 s (40 atoms, 60 k-points, cell with vacuum) on 16 vCPUs (AMD EPYC), summing to 5.4 min.", "r²SCAN single point, 3 runs (5 atoms): from 40 s (1,584 k-points) to 59 s (1,408 k-points) on 4 vCPUs (AMD EPYC), summing to 2.6 min.", "Together these used 4.4 vCPU-hours.", "These runs were for 5 cuts of its faces together."]}}